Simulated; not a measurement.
{"formula": "NaSmTiO4", "space_group": "P4/nmm", "property": "relaxed structure and formation energy", "method": {"name": "r²SCAN", "program": "our DFT code", "known_error": "On compounds of trivalent lanthanides with 4f in the core in our tests, it missed measured volumes by 1.5% and five formation enthalpies by 0.1 eV per atom on average. Its competing phases and elements may have used any of our builds. Put on one zero, their energies agreed within 0.13 meV per atom in nine of ten, but about one magnetic run in fifty ended in another state."}, "notes": ["The hull is built from a list of measured and predicted phases of these elements, in the same method. Most of those were relaxed by a learned potential and then loosely by DFT, which in a few left the potential's cell as it was.", "A label such as O1 counts that element's sites, in the structure's order.", "Our list of phases has no other structure of this formula, so none was compared.", "Sm is calculated as trivalent, with its 4f electrons held in the core, so their moment and levels are left out. Its PAW file is pslibrary's, regenerated with an added f projector that was set by agreement with VASP.", "Holding 4f in the core leaves false steps in formation energy from one lanthanide to the next. In our tests against measurement, and relative to La₂O₃, the sesquioxides in plain r²SCAN are bound too weakly by 0.4 eV for each Pr, 0.25 for Nd and 0.1 for Sm, and too strongly by up to 0.1 for Tb to Er and 0.2 for Tm. Gd's and Lu's, with 4f in the valence, are 0.15 and 0.2 too weak on that scale. The steps are smaller in alloys. The energy above the hull mostly cancels these steps. A frozen 4f shell overstates the lanthanides' contraction. In our r²SCAN tests against measured cells, insulators' volumes were typically 2% too large with Pr or Nd and 1 to 2% too small with Dy to Tm, against 0.5% too large with Y, La or Lu. Sm's empty 4f level may really lie below the conduction band, and narrow the gap.", "The gap in r²SCAN is usually too narrow, unless a real 4f level lies inside it."], "caution": "Some of these results are doubtful; see the notes after them.", "values": {"formation_energy_eV_per_atom": -3.239, "energy_above_hull_meV_per_atom": 9, "band_gap_eV": 3.02, "gap_is_direct": false, "least_direct_gap_eV": 3.08, "density_g_per_cm3": 5.35, "volume_Å3_per_atom": 12.65, "magnetic_order_without_4f_moments": "none", "dimensions_of_bonding": 3, "is_polar": false, "nearest_neighbours_Å": {"Ti–O": 1.75, "Sm–O": 2.27, "Na–O": 2.29}, "neighbours": {"Na": "9 O (1 at 2.29, 4 at 2.62 and 4 at 3.04 Å)", "Sm": "9 O (1 at 2.27, 4 at 2.45 and 4 at 2.67 Å)", "Ti": "6 O (1 at 1.75, 4 at 1.92 and 1 at 2.60 Å) [TiO₅ square pyramid]", "O1": "5 Sm (1 at 2.27 and 4 at 2.67 Å) and 1 Ti at 2.60 Å", "O2": "1 Ti at 1.75 Å and 5 Na (1 at 2.29 and 4 at 2.62 Å)", "O3": "2 Ti at 1.92 Å (150° apart), 2 Sm at 2.45 Å and 2 Na at 3.04 Å"}, "shortest_distances_of_other_pairs_Å": {"Na–Ti": 3.24, "Sm–Ti": 3.36, "Na–Na": 3.37, "Sm–Sm": 3.7, "Ti–Ti": 3.7}, "lowest_mixture_of_other_formulas": [{"formula": "Sm2TiO5", "space_group": "Pnma", "share_of_atoms": 0.571, "formation_energy_eV_per_atom": -3.686, "structure_is_from": "the Materials Project"}, {"formula": "Na2TiO3", "space_group": "C2/c", "share_of_atoms": 0.429, "formation_energy_eV_per_atom": -2.663, "structure_is_from": "Alexandria"}], "energy_above_that_mixture_meV_per_atom": 9}, "structure": {"origin_choice": 2, "cell": {"a": 3.703, "c": 12.916}, "sites": [["Na", "2c", 0.25, 0.25, 0.0824], ["Sm", "2c", 0.25, 0.25, 0.3927], ["Ti", "2c", 0.25, 0.25, 0.7698], ["O", "2c", 0.25, 0.25, 0.5687], ["O", "2c", 0.25, 0.25, 0.9053], ["O", "4f", 0.75, 0.25, 0.2687]], "relaxed_in": "r²SCAN", "before_relaxation": {"source": "a calculated one from the Materials Project", "space_group": "P4/nmm", "origin_choice": 2, "cell": {"a": 3.743, "c": 13.015}, "sites": [["Na", "2c", 0.25, 0.25, 0.0827], ["Sm", "2c", 0.25, 0.25, 0.3932], ["Ti", "2c", 0.25, 0.25, 0.7684], ["O", "2c", 0.25, 0.25, 0.5679], ["O", "2c", 0.25, 0.25, 0.9044], ["O", "4f", 0.75, 0.25, 0.2697]]}}, "notes_on_the_results": {"notes": ["A learned potential took the relaxation's first steps, and DFT finished it. Its relaxation looked for no distortion of lower symmetry, except any that an order of spins or orbitals brings. A separate calculation of its harmonic phonons, in the same method, gave an imaginary mode. That may mean that the crystal would distort at 0 K. These values are for the structure as given.", "Through its 9 O, Na shares faces with 4 Na, 1 Sm and 4 Ti, edges with 4 Na, and corners with 4 Na, 4 Sm and 1 Ti. Through its 9 O, Sm shares faces with 1 Na, 4 Sm and 4 Ti, edges with 4 Sm, and corners with 4 Na, 4 Sm and 1 Ti. Through its 6 O, Ti shares faces with 4 Na and 4 Sm, and corners with 1 Na, 1 Sm and 4 Ti (Ti–O–Ti 150°).", "The formation energy is relative to bcc Na, rhombohedral Sm, ω-Ti (lower in r²SCAN than its usual form) and O₂ molecules.", "The relaxed crystal is itself among the listed phases, one from the Materials Project, and the Materials Project or the COD lists a sample in its space group.", "No moments survive from a start with parallel spins.", "The band gap is indirect, from a point near k = (0.15, 0, 0) to Γ. At their nearest, the two edges' k-points lie 0.25 Å⁻¹ apart. The least direct gap lies at Γ. Here k is in the reciprocal axes of the conventional cell."]}, "run_times": {"relaxation_and_ground_state": ["Our DFT code, r²SCAN single point, 2 runs (14 atoms): 5 s (196 k-points) and 6 s (50 k-points, spin-polarised) on 4 vCPUs.", "Our DFT code, r²SCAN relaxation (14 atoms, 50 k-points, 7 steps): 12 s on 4 vCPUs (Intel Xeon 6975P-C).", "Our DFT code, r²SCAN single point with band energies, 2 runs (14 atoms, 50 k-points): 6 s (bands at 10 k-points) and 7 s (bands at 45 k-points) on 4 vCPUs.", "Together these used 2.4 vCPU-minutes."]}}